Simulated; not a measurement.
{"formula": "RbAgOsCl6", "space_group": "P1", "property": "magnetic ground state among collinear orders", "method": {"name": "r²SCAN+rVV10", "program": "dft", "known_error": "On insulators without a U in our tests, it told rightly whether a magnet has a net moment or is an antiferromagnet in 124 of 135, missed measured ordered moments by 0.4 μB on average, and gave an order to 9 of 22 that really have none. Its competing phases and elements may have used any of our builds. Put on one zero, their energies agreed within 0.13 meV per atom in nine of ten, but about one magnetic run in fifty ended in another state."}, "notes": ["The moments are spins alone, and a site's is that within a sphere whose radius is about 0.4 of its atom's shortest bond. That holds only a third to three quarters of a 4d or 5d ion's spin.", "A label such as Os2 counts that element's sites, in the structure's order.", "The values with spin–orbit coupling rest on a further run, with no atom moved and the spins started along c. All the others leave it out.", "Without a U, the gap in r²SCAN+rVV10 of a compound with moments on an open d shell can be several times too narrow.", "The magnetic orders were compared without spin–orbit coupling, which is strong on Os, and can change which is lowest."], "caution": "Some of these results are doubtful; see the notes after them.", "structure": {"cell": {"a": 6.733, "b": 8.532, "c": 17.74, "alpha": 93.04, "beta": 93.15, "gamma": 107.55}, "sites": [["Rb", "1a", 0, 0, 0], ["Rb", "1a", 0.0829, 0.547, 0.7785], ["Rb", "1a", 0.2431, 0.9222, 0.4721], ["Rb", "1a", 0.5374, 0.5846, 0.2644], ["Ag", "1a", 0.3614, 0.9696, 0.1989], ["Ag", "1a", 0.5711, 0.3538, 0.9684], ["Ag", "1a", 0.9056, 0.9026, 0.6883], ["Ag", "1a", 0.9753, 0.3898, 0.5037], ["Os", "1a", 0.1616, 0.5552, 0.0181], ["Os", "1a", 0.4861, 0.0793, 0.7667], ["Os", "1a", 0.5783, 0.5767, 0.5239], ["Os", "1a", 0.8926, 0.0866, 0.2809], ["Cl", "1a", 0.0021, 0.8542, 0.2937], ["Cl", "1a", 0.0457, 0.1817, 0.4034], ["Cl", "1a", 0.1027, 0.7286, 0.1175], ["Cl", "1a", 0.1678, 0.9709, 0.8221], ["Cl", "1a", 0.2, 0.3679, 0.9229], ["Cl", "1a", 0.2091, 0.2065, 0.2239], ["Cl", "1a", 0.2939, 0.0134, 0.6495], ["Cl", "1a", 0.3011, 0.5072, 0.6019], ["Cl", "1a", 0.3361, 0.5756, 0.424], ["Cl", "1a", 0.3984, 0.7731, 0.9707], ["Cl", "1a", 0.4327, 0.4929, 0.0863], ["Cl", "1a", 0.4622, 0.3406, 0.7708], ["Cl", "1a", 0.5409, 0.8211, 0.763], ["Cl", "1a", 0.5511, 0.2981, 0.5031], ["Cl", "1a", 0.5755, 0.9627, 0.3333], ["Cl", "1a", 0.6538, 0.8586, 0.5478], ["Cl", "1a", 0.6712, 0.1371, 0.8872], ["Cl", "1a", 0.7283, 0.9689, 0.1609], ["Cl", "1a", 0.8021, 0.1792, 0.707], ["Cl", "1a", 0.8083, 0.3227, 0.2661], ["Cl", "1a", 0.828, 0.5913, 0.6248], ["Cl", "1a", 0.8333, 0.62, 0.4361], ["Cl", "1a", 0.8918, 0.6128, 0.942], ["Cl", "1a", 0.911, 0.3423, 0.0672]], "relaxed_in": "r²SCAN+rVV10", "starting_structure": "a calculated one from the Alexandria database"}, "values": {"magnetic_order": "ferrimagnetic", "kind_of_order_is_decided_in_this_method": false, "net_moment_μB_per_formula_unit": 0.0, "site_moments_μB": {"Os2": 1.12, "Os1": -1.12, "Os4": 1.11, "Os3": -1.13, "Cl11": -0.04, "Cl4": 0.04, "Cl24": -0.08, "Cl15": 0.04, "Cl8": -0.05, "Cl13": 0.06, "Cl1": 0.07, "Cl14": -0.06, "Cl9": -0.03, "Cl12": 0.12, "Cl20": 0.12, "Cl16": -0.08, "Cl10": -0.11}, "with_spin_orbit": {"sizes_of_spin_moments_μB": {"Os": 1.04}}, "without_it_on_the_same_k_points": {"sizes_of_spin_moments_μB": {"Os": 1.12}}, "list_of_orders_from_another_structure_or_filling": [{"order": "spins opposed in 2/3 of the Os–Os pairs at 6.72 Å and half at 6.78 Å", "energy_meV_per_magnetic_atom": -4.9}, {"order": "spins opposed in 1/3 of the Os–Os pairs at 6.72 Å and half at 6.78 Å", "energy_meV_per_magnetic_atom": -4.6}, {"order": "the ground state's order (spins opposed in 2/3 of the Os–Os pairs at 6.72 Å and all at 6.78 Å)", "energy_meV_per_magnetic_atom": -2.1}, {"order": "spins opposed in 2/3 of the Os–Os pairs at 6.72 Å and none at 6.78 Å", "energy_meV_per_magnetic_atom": -0.6}, {"order": "parallel spins", "energy_meV_per_magnetic_atom": 0}]}, "ground_state": {"method": "r²SCAN+rVV10", "program": "dft", "energy_above_hull_meV_per_atom": 60}, "notes_on_the_results": {"notes": ["By their coarse meshes of k-points, the list's energies can be several meV off.", "The runs in the list of orders had another structure, spin state or filling of the orbitals than the ground state, so their energies don't measure the coupling of its spins.", "The crystal's relaxation began in space group P312 with 9 atoms in the primitive cell, and didn't keep that symmetry.", "The magnetic order is undecided, since the orders that were compared may have ended in different structures or states. The values are for the one that ends lowest. Its opposed Os moments are equal, as in an antiferromagnet, and it counts as ferrimagnetic only because no symmetry relates their sites. Spins are opposed in all of the Os2–Os3 pairs at 6.11 Å and in all at 6.13 Å.", "This is the lowest state found from 16 collinear starts. The list's distances and energies, per Os, are from rougher runs with fewer k-points, on the structure to which parallel spins first relaxed. With the two compared states relaxed and with the full k-points, this state lies 6.6 meV per Os below parallel spins. The order that is lowest in the list has no final run to set against this one, so the pattern of the opposed spins is in doubt. The list leaves out further states, from +46 up.", "Parallel spins end 145 meV per Os lower from a later start than from their first one, which may come from another structure, other moments or another filling of the orbitals.", "The ground state's band edges weren't searched for again with spin–orbit coupling, so its gap with that may be too wide.", "Its opposed moments are nearly equal and cancel, but no symmetry relates their sites, so its two spins' bands differ."]}}